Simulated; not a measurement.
{"formula": "TiNb2O7", "space_group": "Cm", "property": "refractive index and optical absorption", "method": {"name": "r²SCAN by independent particles, moved to HSE06's gap, without excitons, local fields, phonons or spin–orbit coupling", "program": "dft", "known_error": "In our tests on 54 crystals with direct gaps over 1.2 eV, it missed the refractive index measured below the gap by 3% on average, while Abbe numbers were about a quarter too high, and absorption near the edge was often only half the measured."}, "notes": ["The onsets share the error of HSE06's gap. In our tests on 25 oxides of early transition metals to which it gave 2 to 4 eV, HSE06 missed the measured gap, mostly an edge of absorption, by 0.4 eV on average, and was usually too wide.", "The remaining notes are on the crystal's structure and ground state.", "The gap in r²SCAN is typically 20 to 30% too narrow, by our tests."], "values": {"refractive_index_at_long_wavelengths": 2.2, "electronic_permittivity": 4.84, "refractive_index_at_589_nm": 2.29, "refractive_index_at_589_nm_by_polarisation": {"at 15° from a": 2.26, "at 45° from c": 2.28, "along b": 2.32}, "birefringence_at_long_wavelengths": 0.042, "birefringence_at_589_nm": 0.065, "abbe_number": 19, "onset_of_direct_absorption_at_1_per_μm_eV": 3.68, "onset_above_band_gap_eV": 0.89, "onset_of_direct_absorption_at_10_per_μm_eV": 4.18, "direct_absorption_at_589_nm_per_μm": 0, "efficiency_of_an_ideal_solar_cell_0.5_μm_thick_by_direct_absorption_percent": 0.8}, "measured": ["Measured on TiNb2O7 (alloy, C2/m): refractive index 2.37 (at 589 nm, spectroscopic ellipsometry)."], "structure": {"cell": {"a": 20.539, "b": 3.77, "c": 12.015, "beta": 120.13}, "sites": [["Ti", "2a", 0, 0, 0], ["Ti", "2a", 0.0789, 0, 0.6451], ["Ti", "2a", 0.2908, 0, 0.3643], ["Nb", "2a", 0.11, 0, 0.3649], ["Nb", "2a", 0.1818, 0, 0.0055], ["Nb", "2a", 0.7069, 0, 0.6413], ["Nb", "2a", 0.8213, 0, 0.0083], ["Nb", "2a", 0.892, 0, 0.6343], ["Nb", "2a", 0.9248, 0, 0.3746], ["O", "2a", 0.0259, 0, 0.4222], ["O", "2a", 0.048, 0, 0.1972], ["O", "2a", 0.0995, 0, 0.0188], ["O", "2a", 0.1261, 0, 0.815], ["O", "2a", 0.1736, 0, 0.6023], ["O", "2a", 0.2067, 0, 0.3805], ["O", "2a", 0.2504, 0, 0.1974], ["O", "2a", 0.2936, 0, 1.003], ["O", "2a", 0.3708, 0, 0.5817], ["O", "2a", 0.4037, 0, 0.3845], ["O", "2a", 0.4991, 0, -0.0004], ["O", "2a", 0.598, 0, 0.6291], ["O", "2a", 0.6261, 0, 0.4234], ["O", "2a", 0.7103, 0, 0.0074], ["O", "2a", 0.7526, 0, 0.8136], ["O", "2a", 0.7898, 0, 0.6196], ["O", "2a", 0.8264, 0, 0.4044], ["O", "2a", 0.8776, 0, 0.1976], ["O", "2a", 0.9014, 0, 0.9899], ["O", "2a", 0.9494, 0, 0.8037], ["O", "2a", 0.9754, 0, 0.5872]], "relaxed_in": "r²SCAN", "starting_structure": "a calculated one from the Materials Project"}, "ground_state": {"method": "r²SCAN", "program": "dft", "energy_above_hull_meV_per_atom": 24, "magnetic_order": "none"}, "notes_on_the_results": {"notes": ["Every transition is moved up by 0.89 eV, which makes the least direct gap 2.79 eV, as in HSE06. That is also its band gap.", "The transition across r²SCAN's least direct gap, at Γ, is forbidden or nearly so: its Kane energy 2|p|²/m is under 0.01 eV. The first transition at that point whose mean Kane energy is 1 eV or more lies 1.41 eV higher.", "Direct absorption that is under 1 per μm, but can still matter in a thick piece, begins at the least direct gap of 2.79 eV.", "Some polarisation reaches 1 per μm at 3.67 eV, and each has done so by 4.03 eV. But they don't all reach it at once until 4.22 eV.", "Up to 10 eV, the mean ε₂, smoothed, has a peak of 7.6 at 5.6 eV.", "Sunlight (AM1.5G) offers 3.2 mA/cm² above the band gap of 2.79 eV, of which a film 500 nm thick on a mirror, with no reflection at its front, absorbs 0.4. With only the radiative loss of a perfect absorber with that gap, a film's efficiency would be 0.8%.", "The remaining notes are on the crystal's structure and ground state.", "Another structure of this formula, one from the Materials Project in space group P1, lies 19 meV per atom below the crystal."]}, "run_times": {"this_property": ["HSE06 single point (30 atoms, 24 k-points): 39 s on 16 vCPUs (AMD EPYC).", "r²SCAN single point with independent-particle optics, 2 runs (30 atoms, 48 k-points): 31 s (1 k-point for the optics, 88 empty bands) and 6.0 min (133 empty bands) on 16 vCPUs (AMD EPYC).", "Together these used 1.9 vCPU-hours."]}}